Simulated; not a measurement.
{"material": "amorphous As₃₉Ge₃₀Se₃₁", "family": "selector and phase-change alloys", "design": {"base": "Se", "second": "As", "second_percent": 39, "third": "Ge", "third_percent": 30, "fourth": null, "fourth_percent": 0}, "nominal_atomic_percent": {"As": 39.0, "Ge": 30.0, "Se": 31.0}, "method": "One cell of this glass, which learned potentials quenched from the melt and DFT then relaxed. One cell's values scatter about the glass's. The melts were cooled under a load, which was chosen to bring six trial glasses near their measured densities. So fast a quench leaves more disorder than a real glass has, and the composition may really crystallise or unmix. VASP then calculated the cells in r²SCAN+rVV10 at one k-point, without spin. A cell counts as relaxed if no force is over 0.15 eV/Å. A learned potential proposes how the ions follow a strain or a field, and directions in which it slides are pinned. That can leave one cell's modulus a fifth too high. The moduli are Voigt's averages, an upper bound. Neighbours are counted within 0.4 Å of the sum of their covalent radii but not across four-membered rings, and their means are over the atoms. The mean bond length averages each kind of bond's median. The formation energy is from the elements' crystals and molecules, whose runs had their own cutoff and k-meshes, with no correction. The electrons' responses are plain r²SCAN's. The spectrum is of independent electrons on a finer mesh, with the empty bands raised by HSE06's shift. Tauc's line is fitted where α is 100,000 to 400,000 per cm. The index is at 1550 nm, from that spectrum alone. The index leaves out the defects' absorption, below the Tauc gap or under 0.25 eV in r²SCAN. A nearly gapless cell's index can be a fifth from the others'.", "check_against_measurements": {"summary": "Against measurements on chalcogenide films and glasses, this method's mean error, and its root-mean-square error in a change, were: density 3% low and 4% (32 cases, and 1 with no value); Young's modulus 14% low and 20% (32 cases); index 7% high and 11% (18 cases); dielectric constant κ 4% high and 24% (8 cases, and 2 with no value); Tauc gap 22% low and 29% (27 cases). Over amorphous materials of all sorts, they were 1% high and 2% for 50 bond lengths, and 1% high and 13% for 53 coordination numbers. Between like materials the Tauc gap did no better than predicting no change. There were too few cases to judge dielectric constant κ. No formation energy or thermal conductivity was compared.", "properties": {"density": {"bar": "met", "least_change_taken_as_resolved": "10%"}, "Young's modulus": {"bar": "missed, with an error in a change of 20%, against a bar of 13% and 44% for predicting no change", "least_change_taken_as_resolved": "22%"}, "refractive index": {"bar": "missed, with an error in a change of 11%, against a bar of 3.5% and 22% for predicting no change", "least_change_taken_as_resolved": "13%"}, "mean bond length": {"bar": "missed, with an error in a change of 2.7% among films, against a bar of 2% and 22% for predicting no change", "least_change_taken_as_resolved": "4%"}, "mean coordination number": {"bar": "missed, with an error in a change of 13% (15% among films), against a bar of 10% and 69% for predicting no change", "least_change_taken_as_resolved": "17%"}}, "failed": {"Tauc gap, between like materials": "an error in a change of 29%, against a bar of 9% and 24% for predicting no change"}}, "atoms_in_the_cell": {"As": 40, "Ge": 31, "Se": 32}, "density_g_per_cm3": 4.556, "youngs_modulus_gpa": 26.122, "mean_coordination": 3.029, "mean_bond_length_angstrom": 2.452, "formation_energy_ev_per_atom": -0.02, "refractive_index": 3.557, "tauc_gap_ev": 1.007, "bulk_modulus_gpa": 20.296, "shear_modulus_gpa": 10.16, "electronic_dielectric_constant": 10.532, "hse06_gap_between_levels_at_gamma_ev": 0.91, "failures": ["It gave no ions' response. The learned potential, which proposes the ions' moves, kept sliding into other minima."], "structure_from_the_learned_potential": {"cubic_cell_side_angstrom": 14.152, "positions_angstrom": {"As": [[9.058, 5.835, 2.615], [8.444, 3.468, 2.828], [1.268, 5.402, 8.563], [2.857, 0.474, 0.177], [8.539, 4.766, 11.314], [11.585, 5.664, 10.555], [9.126, 8.946, 11.229], [14.127, 10.3, 13.792], [8.816, 3.186, 5.282], [2.951, 2.754, 11.132], [4.414, 2.711, 2.341], [9.894, 4.377, 9.228], [1.372, 10.63, 7.995], [9.293, 11.466, 11.507], [12.541, 5.811, 13.797], [3.999, 2.459, 13.344], [13.369, 0.174, 13.694], [7.742, 1.805, 13.997], [1.616, 0.687, 10.809], [4.246, 6.075, 13.751], [2.243, 11.154, 4.505], [5.841, 0.83, 12.75], [8.996, 12.311, 7.825], [0.977, 4.216, 11.914], [5.103, 13.623, 0.527], [6.215, 4.791, 10.545], [12.756, 3.45, 6.063], [12.595, 10.564, 1.47], [1.636, 4.951, 1.231], [5.72, 6.828, 11.912], [4.074, 9.787, 5.421], [6.007, 0.793, 2.426], [2.772, 13.214, 12.298], [2.404, 8.756, 6.943], [13.625, 2.994, 3.811], [7.664, 12.5, 9.928], [3.546, 7.443, 10.859], [2.844, 1.819, 4.094], [3.333, 11.591, 8.959], [13.979, 3.754, 14.112]], "Ge": [[4.154, 7.92, 8.412], [6.77, 6.311, 8.684], [7.841, 0.071, 6.767], [13.634, 4.411, 9.957], [7.346, 10.929, 6.668], [12.259, 7.495, 9.123], [4.367, 14.065, 4.004], [11.401, 5.388, 1.857], [12.55, 13.013, 1.448], [0.253, 2.179, 7.395], [3.73, 8.543, 14.048], [5.945, 6.81, 1.242], [9.86, 10.671, 4.473], [14.045, 5.539, 6.55], [5.386, 13.765, 6.277], [6.131, 4.011, 3.524], [2.577, 13.938, 8.668], [4.896, 11.458, 6.996], [0.322, 5.19, 3.254], [9.207, 13.905, 13.929], [0.468, 12.467, 12.707], [10.254, 10.5, 0.421], [12.714, 9.941, 11.47], [1.59, 9.129, 1.065], [0.511, 6.978, 0.371], [8.806, 2.422, 11.917], [8.818, 0.547, 10.209], [1.353, 6.697, 12.113], [7.169, 9.347, 3.693], [11.252, 0.287, 12.48], [1.033, 1.393, 2.321]], "Se": [[3.787, 12.028, 2.885], [14.042, 13.543, 3.228], [6.435, 3.308, 5.783], [8.506, 8.941, 5.928], [5.796, 9.198, 0.922], [11.676, 3.033, 2.463], [7.738, 12.072, 13.285], [8.964, 6.086, 7.799], [12.594, 7.452, 6.766], [0.829, 14.065, 6.977], [3.507, 9.599, 11.875], [0.161, 8.199, 10.353], [5.554, 6.366, 3.541], [2.274, 3.4, 7.784], [6.354, 8.687, 9.028], [8.002, 1.821, 8.384], [13.877, 11.926, 10.523], [10.883, 9.465, 9.421], [1.413, 9.131, 3.419], [8.003, 5.94, 0.466], [7.519, 11.833, 4.335], [11.115, 13.952, 10.154], [10.206, 13.57, 1.935], [10.374, 8.396, 13.139], [12.666, 6.729, 3.356], [13.047, 2.236, 9.359], [1.693, 5.854, 5.008], [9.168, 0.816, 4.948], [4.874, 5.957, 7.276], [11.078, 2.677, 12.587], [9.491, 9.174, 2.485], [4.46, 1.039, 7.947]]}}, "structure_relaxed_by_dft": {"cubic_cell_side_angstrom": 14.151, "positions_angstrom": {"As": [[9.022, 5.831, 2.672], [8.353, 3.468, 2.815], [1.286, 5.438, 8.628], [2.808, 0.387, 0.21], [8.59, 4.811, 11.298], [11.647, 5.674, 10.541], [9.07, 8.9, 11.271], [14.049, 10.216, 13.768], [8.846, 3.181, 5.253], [2.862, 2.73, 11.211], [4.348, 2.74, 2.392], [9.974, 4.325, 9.247], [1.411, 10.599, 7.752], [9.212, 11.43, 11.49], [12.447, 5.748, 13.924], [3.91, 2.405, 13.413], [13.342, 0.111, 13.687], [7.627, 1.803, 13.997], [1.567, 0.644, 10.82], [4.301, 6.142, 13.639], [2.223, 11.126, 4.552], [5.744, 0.778, 12.734], [8.975, 12.302, 7.842], [0.976, 4.252, 12.035], [5.069, 13.581, 0.563], [6.298, 4.941, 10.469], [12.814, 3.415, 6.15], [12.533, 10.553, 1.453], [1.598, 4.93, 1.251], [5.827, 6.992, 11.816], [4.139, 9.81, 5.323], [5.964, 0.83, 2.411], [2.724, 13.159, 12.297], [2.563, 8.69, 6.897], [13.636, 2.979, 3.879], [7.587, 12.457, 9.903], [3.668, 7.392, 10.673], [2.806, 1.791, 4.164], [3.29, 11.515, 8.937], [13.92, 3.698, 0.015]], "Ge": [[4.405, 8.162, 8.428], [6.963, 6.434, 8.598], [7.818, 0.066, 6.796], [13.694, 4.394, 10.055], [7.358, 10.884, 6.636], [12.285, 7.52, 9.095], [4.376, 14.073, 4.034], [11.349, 5.28, 1.967], [12.525, 13.005, 1.472], [0.359, 2.187, 7.442], [3.695, 8.557, 13.976], [5.92, 6.85, 1.224], [9.922, 10.707, 4.377], [14.069, 5.529, 6.611], [5.387, 13.757, 6.296], [6.069, 4.043, 3.568], [2.588, 13.893, 8.693], [4.896, 11.441, 6.981], [0.306, 5.19, 3.277], [9.161, 13.932, 13.959], [0.411, 12.382, 12.689], [10.245, 10.551, 0.35], [12.669, 9.876, 11.402], [1.536, 9.035, 1.038], [0.45, 6.907, 0.301], [8.747, 2.459, 11.944], [8.723, 0.547, 10.251], [1.409, 6.777, 12.13], [7.17, 9.395, 3.632], [11.204, 0.284, 12.529], [1.011, 1.351, 2.375]], "Se": [[3.766, 12.058, 2.899], [14.03, 13.502, 3.258], [6.479, 3.388, 5.825], [8.587, 8.948, 5.793], [5.737, 9.236, 0.927], [11.614, 2.942, 2.639], [7.677, 12.132, 13.257], [9.131, 6.007, 7.743], [12.534, 7.379, 6.74], [0.881, 14.084, 6.938], [3.469, 9.545, 11.77], [0.165, 8.205, 10.256], [5.509, 6.407, 3.529], [2.35, 3.446, 7.868], [6.778, 8.827, 8.929], [7.944, 1.829, 8.41], [13.792, 11.923, 10.5], [10.838, 9.421, 9.388], [1.334, 9.138, 3.384], [8.013, 5.983, 0.493], [7.584, 11.86, 4.278], [11.027, 13.944, 10.204], [10.194, 13.648, 1.962], [10.471, 8.43, 13.139], [12.604, 6.675, 3.422], [13.106, 2.222, 9.396], [1.693, 5.854, 5.042], [9.131, 0.784, 4.957], [5.056, 6.181, 7.207], [11.03, 2.672, 12.657], [9.499, 9.201, 2.406], [4.489, 1.01, 8.012]]}}, "run_times": ["melt and quench on a learned NEP in LAMMPS, and an anneal on PET-MAD-S 1.6, 6 runs (97 to 103 atoms): 809 to 1,184 s each on 4 vCPUs (AMD EPYC, Intel Xeon).", "r²SCAN+rVV10 relaxation in VASP, 6 runs (97 to 103 atoms): 325 to 672 s each on 16 vCPUs (AMD EPYC, Intel Xeon).", "r²SCAN response to a field in VASP, 4 runs (97 to 103 atoms): 1,363 to 2,671 s each on 16 vCPUs (AMD EPYC, Intel Xeon).", "r²SCAN+rVV10 force constants in VASP, 3 runs (97 to 103 atoms): 540 to 749 s each on 16 vCPUs (AMD EPYC).", "r²SCAN+rVV10 elastic constants in VASP, 6 runs (97 to 103 atoms): 839 to 2,126 s each on 16 vCPUs (AMD EPYC, Intel Xeon).", "HSE06 levels in VASP, 4 runs (97 to 103 atoms): 218 to 288 s each on 16 vCPUs (AMD EPYC, Intel Xeon).", "r²SCAN optical spectrum in VASP, 4 runs (97 to 103 atoms): 335 to 767 s each on 16 vCPUs (AMD EPYC, Intel Xeon).", "r²SCAN+rVV10 force constants in VASP, with no result: 363 s on 16 vCPUs (AMD EPYC)."]}